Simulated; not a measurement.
{"property": "capture of carriers at a defect's level", "host": "4H-SiC", "formula": "SiC", "space_group": "P6_3mc", "defect": "an interstitial Au", "symbol": "Au_i", "level": "(0/-1)", "series": ["Capture at the levels of Au_i in 4H-SiC", "Capture at the (0/-1) level of Au_i in 4H-SiC, alone and with a neighbouring defect", "Capture at the (0/-1) level of interstitials in 4H-SiC", "Capture at the (0/-1) level of interstitial Au, in several hosts"], "method": "Every value is calculated by DFT, and not measured, in our plane-wave PAW DFT code. Each is under its method's name: the screened hybrid HSE06; DD-r²SCAN, which is r²SCAN with a share of 1/ε∞ = 0.151 of unscreened exact exchange; the middle-range hybrid HISS; or plain r²SCAN, whose gap is too narrow. The cell has 160 sites, on r²SCAN's lattice, with a shifted 2×2×2 k-mesh and smooth cutoffs centred on 390 eV (HSE06 and HISS) and 420 eV (DD-r²SCAN and r²SCAN). Each charge's start came from a search of many sites, shapes and spins in r²SCAN and HSE06. HSE06 relaxed those starts. To find two states that a downhill path joins, one charge's structure is then given the other charge and relaxed. Each method relaxed both states at those spins, and followed each along the line through the minima, with closed shells kept unpolarised. Lower electronic states were searched for at both minima's structures, and not at the other points. The points take a looser SCF tolerance than the default, which moved a test's energy by under 0.2 meV. Where the carrier leaves its orbital on the defect, the difference of the two curves is extended as a straight line. Levels have Kumagai and Oba's correction (Phys. Rev. B 89, 195205), and count from that method's own band edges. The ions beyond the cell are added, as a second vibration that a point charge displaces, to the relaxation energies, Huang–Rhys factors, light, barriers and cross-sections. Cross-sections follow Alkauskas, Yan and Van de Walle (Phys. Rev. B 90, 075202), on each method's anharmonic curves. All take HSE06's electron–phonon coupling with the bands within 26 meV of the edge, uncorrected for the cell's charge, and a point charge's Sommerfeld factor at HSE06's harmonic mean mass. That analysis is by our own code. There is no spin–orbit coupling, dispersion term, vibrational entropy or narrowing of the gap by vibrations.", "lab_check": {"result": "This kind missed most of the marks that were set before it was compared with measurements. Only its levels passed. The figures are HSE06's, mostly for Si, Ge and GaN, and no gate oxide or silicon nitride was checked.", "levels": "Passed in HSE06 and DD-r²SCAN, and missed in the other two. 55 of 57 were found, and missed by 0.13 eV on average (10% of the gap), and by up to 0.67. DD-r²SCAN's missed by 0.13, HISS's by 0.18 and r²SCAN's by 0.28. Differences within a host missed by 0.14 eV, which is 90% of their mean size, though those over 0.2 eV had the right sign in 93% of pairs. The only three in oxides (Ga₂O₃ and ZnO) were all about 0.4 eV too shallow (34 to 71% of their depth). HSE06's gaps of GaN and AlN are 8% too narrow, and the other hybrids' 5 to 16% too wide. Oxides' gaps may be further off.", "relaxation_energies": "Missed. 20 were too large by 0.17 eV on average (53% of the measured mean), as an offset and not a factor, and the other hybrids' were larger still. In GaN about 0.07 eV of that comes from how the measured ones are defined. Changes within a host were good to 28%, and those over 0.1 eV had the right sign in 96% of pairs. Ten phonon energies were 37% too low, largely as they leave out the ions beyond the cell.", "light": "Missed. All 16 energies were too low, by 0.45 eV on average (17%; DD-r²SCAN's missed by 12% and HISS's by 11%) and by up to 1.3 in ZnO, though changes over 0.2 eV within a host all had the right sign. Ten widths in GaN were within 11% on average, but their order was unreliable.", "cross_sections": "Missed badly. 30 of 44 got a value. The 16 that release under three times their relaxation energy were off by a median factor of 10, and by up to 10⁵. The other 14 were off by a median factor of about 6,000, and by up to 10¹⁰ or more, nearly all too low, as were all 7 at attractive centres.", "barriers": "Missed. The cross-sections' own had a value for only 11, which missed by 0.02 eV on average, or as much as their size. Of the 16 classical barriers on the curves, 8 were under 0.1 eV, and the rest were 0.12 to 2.3 eV. So a high barrier or a small cross-section here doesn't show that the real capture is slow."}, "known_error": "A random sample, of 69 levels of 25 defects, was repeated in HSE06 in a cell about twice as large, at one k-point. In gaps over 2 eV the levels moved by 0.3% of the gap on average, the relaxation energies by 1.5% of their mean and the barriers by 5% of theirs. In narrower gaps those were 1.3%, 7% and 27%, the last mostly in a few cases. Cross-sections typically moved under twofold, but at worst by over 10⁵ (in Ge). By the later, fuller set of those repeats, about one in nine distances between the minima, and one in seven Huang–Rhys factors, moved by 10% or more. Searching 26 crossings in all coordinates changed their barriers by about 20% of their mean, and lowered 5 by over 0.1 eV. In a small cell, VASP's HSE06 repeated 172 sums of the two relaxation energies to 0.3% of their mean in the wider gaps, and to 0.5% in the narrower. In one more it ended in another electronic state, and was 55% higher. A barrier that rests on an extended curve is rough. Searching 47 defects again, with three times the random moves, found a state that was over 0.1 eV lower at 5 of their 154 stable charges (3%), all in oxides.", "definitions": "Q is the mass-weighted distance along the straight line from the higher charge's minimum (x = 0) to the lower's (x = 1). A charge's relaxation energy is its energy at the other's structure above its own minimum. Its phonon energy is from the cell's curvature along Q about that minimum, and its Huang–Rhys factor counts the phonons in its relaxation. A barrier on the curves is the least classical energy at which the two states meet, with the carrier at its band's edge. Tunnelling or a crossing off the line can make a real activation energy far lower, and a repulsive centre's field adds to it. Marcus's is (released − λ)²/4λ, for the mean relaxation energy λ, where the two are within twofold. A capture is inverted if it releases more than the final charge's relaxation energy. Light's energies are vertical ones, between the level and that band's edge. They're given where they lie in the gap and both charges keep the carrier on the defect, and don't show that it glows. A width is at half height, for a Gaussian. It takes one vibration along the line for all those in the cell, and so is narrower than they would give wherever soft and stiff ones both take part. A cross-section is for direct capture by many phonons alone, into one final structure, and is the coefficient over √(3kT/m), with the density-of-states mass. It leaves out capture through excited or hydrogen-like states, other vibrations, Auger capture and light, so a real one can be far larger. The carrier is taken to be in its band, though many oxides trap holes by themselves. A host's atom between the sites, with an empty site beside it, has sometimes just swung aside by about 1 Å, with its bonds whole. A small v is a vacancy.", "notes_with_values_in_HSE06_unless_they_name_another_method": ["Some of these results are doubtful; see the notes after them."], "band_gap_eV": {"HSE06": 3.14, "DD-r²SCAN": 3.5, "HISS": 3.68, "r²SCAN": 2.61}, "level_above_valence_band_eV": {"HSE06": 2.16, "DD-r²SCAN": 2.36, "HISS": 2.52, "r²SCAN": 1.82}, "distance_between_the_minima_u½Å": {"HSE06": 1.52, "DD-r²SCAN": 1.61, "HISS": 1.54, "r²SCAN": 1.62}, "longest_move_of_an_atom_Å": {"HSE06": 0.12, "DD-r²SCAN": 0.13, "HISS": 0.12, "r²SCAN": 0.13}, "part_of_each_relaxation_energy_from_ions_beyond_the_cell_eV": 0.09, "states": [{"charge": 0, "net_spin_μB": 1, "structure_in_HSE06": "One Si lies between the sites, with 3 C at 1.82 to 1.98 Å, 1 Au at 2.24 Å and 4 Si at 2.37 to 2.44 Å. One Au lies 0.51 Å from a 4-fold site of Si, with 4 C at 2.03 to 2.55 Å and 1 Si at 2.24 Å. Those two atoms are 2.24 Å apart.", "relaxation_energy_eV": {"HSE06": 0.45, "DD-r²SCAN": 0.49, "HISS": 0.52, "r²SCAN": 0.45}, "phonon_energy_meV": {"HSE06": 35, "DD-r²SCAN": 35, "HISS": 38, "r²SCAN": 33}, "Huang_Rhys_factor": {"HSE06": 11.0, "DD-r²SCAN": 12.0, "HISS": 12.0, "r²SCAN": 12.0}}, {"charge": -1, "net_spin_μB": 0, "structure_in_HSE06": "One Si lies between the sites, with 3 C at 1.85 to 1.98 Å, 1 Au at 2.27 Å and 5 Si at 2.34 to 2.48 Å. One Au lies 0.42 Å from a 4-fold site of Si, with 4 C at 2.05 to 2.47 Å and 1 Si at 2.27 Å. Those two atoms are 2.27 Å apart.", "relaxation_energy_eV": {"HSE06": 0.43, "DD-r²SCAN": 0.47, "HISS": 0.49, "r²SCAN": 0.43}, "phonon_energy_meV": {"HSE06": 38, "DD-r²SCAN": 37, "HISS": 40, "r²SCAN": 35}, "Huang_Rhys_factor": {"HSE06": 9.9, "DD-r²SCAN": 11.0, "HISS": 11.0, "r²SCAN": 10.0}}], "electron_capture": {"reaction": "Au_i(0) + e⁻ → Au_i(-1)", "centre": "neutral", "energy_released_eV": {"HSE06": 0.98, "DD-r²SCAN": 1.14, "HISS": 1.16, "r²SCAN": 0.79}, "Marcus's_barrier_eV": {"HSE06": 0.16, "DD-r²SCAN": 0.23, "HISS": 0.21, "r²SCAN": 0.07}, "emitted_light_eV": {"HSE06": 0.55, "DD-r²SCAN": 0.67, "HISS": 0.67, "r²SCAN": 0.36}, "its_width_at_0_K_eV": {"HSE06": 0.34, "DD-r²SCAN": 0.35, "HISS": 0.36}, "absorbed_light_that_frees_the_carrier_eV": {"HSE06": 1.44, "DD-r²SCAN": 1.63, "HISS": 1.68, "r²SCAN": 1.23}, "direct_multiphonon_cross_section_at_300_K_cm²": {"HSE06": 3e-16, "DD-r²SCAN": 6.8e-17, "HISS": 8e-17, "r²SCAN": 2.6e-15}, "its_range_among_the_hybrids_in_decades": 0.6, "in_HSE06": {"coupling_eV_per_u½Å": 0.055, "coupling_taken_at": "Au_i(-1)", "Sommerfeld_factor_at_300_K": 1.0, "coefficient_at_300_K_cm³_per_s": 5.9e-09, "cross_section_cm²": {"150 K": 2.4e-16, "450 K": 4.4e-16}, "its_activation_energy_near_300_K_eV": 0.02}}, "hole_capture": {"reaction": "Au_i(-1) + h⁺ → Au_i(0)", "centre": "attractive", "energy_released_eV": {"HSE06": 2.16, "DD-r²SCAN": 2.36, "HISS": 2.52, "r²SCAN": 1.82}, "barrier_rests_on_an_extended_curve_in": "HSE06, DD-r²SCAN, HISS and r²SCAN", "barrier_on_the_curves_eV": {"HISS": "over 2.5"}, "Marcus's_barrier_eV": {"HSE06": 1.66, "DD-r²SCAN": 1.86, "HISS": 2.01, "r²SCAN": 1.09}, "emitted_light_eV": {"HSE06": 1.71, "DD-r²SCAN": 1.87, "HISS": 2.0, "r²SCAN": 1.37}, "its_width_at_0_K_eV": {"HSE06": 0.37, "DD-r²SCAN": 0.37, "HISS": 0.39, "r²SCAN": 0.36}, "absorbed_light_that_frees_the_carrier_eV": {"HSE06": 2.59, "DD-r²SCAN": 2.83, "HISS": 3.01, "r²SCAN": 2.25}, "doubts_on_the_cross_section": "In HSE06 the capture releases over three times its relaxation energy, where one vibration gives far too little, and other routes usually take over. An attractive centre often captures much faster through its hydrogen-like states.", "direct_multiphonon_cross_section_at_300_K_cm²": {"HSE06": "under 1e-24", "DD-r²SCAN": "under 1e-24", "HISS": "under 1e-24", "r²SCAN": 9.3e-24}, "in_HSE06": {"coupling_eV_per_u½Å": 0.0015, "coupling_taken_at": "Au_i(0)", "Sommerfeld_factor_at_300_K": 13.0}}, "agreement_between_methods": {"the_level_lies": {"in the gap's upper half": "HSE06, DD-r²SCAN, HISS and r²SCAN"}, "the_lower_barrier_on_the_curves_is": {"the electron's": "HSE06, DD-r²SCAN, HISS and r²SCAN"}, "the_electron's_capture_is": {"inverted": "HSE06, DD-r²SCAN, HISS and r²SCAN"}, "the_hole's_capture_is": {"inverted": "HSE06, DD-r²SCAN, HISS and r²SCAN"}, "range_of_λ_among_the_hybrids_as_percent_of_its_mean": 13}, "atoms_in_HSE06": {"orbital_that_takes_the_carrier": "By Löwdin's projections at x = 0.5 and one k-point, which can make like atoms differ, it has 36% on Si1 (mostly p), and 6% on the half of the atoms that is furthest from the defect.", "bonds_and_near_distances_that_change_most_Å_from_0_to_-1": ["Si6–Si1 2.658 → 2.476", "Si5–Si1 2.435 → 2.340", "Si4–Si1 2.435 → 2.341", "C1–Au1 2.555 → 2.475", "C2–Au1 2.550 → 2.470", "Si7–C3 1.988 → 1.937"], "columns": "atom | place at x = 0, in Å from the defect's middle | move to x = 1, in Å | moments at x = 0 and 1, in μB | Bader charges likewise", "nearest_atoms": ["Au1 | 0.82 0.47 0.60 | -0.06 -0.04 -0.04 | 0.02 0.00 | -0.24 -0.21", "Si1 | -0.82 -0.47 -0.60 | -0.06 -0.03 -0.10 | 0.26 0.00 | 2.27 1.74", "C1 | -1.37 1.26 -0.46 | 0.02 0.00 0.02 | 0.04 0.00 | -2.83 -2.81", "C2 | 0.41 -1.81 -0.46 | 0.01 0.01 0.02 | 0.04 0.00 | -2.83 -2.81", "C3 | -2.52 -1.45 -0.34 | -0.04 -0.02 0.02 | 0.04 0.00 | -2.92 -2.93", "C4 | 0.44 0.25 2.58 | 0.01 0.01 0.00 | 0.01 0.00 | -2.50 -2.54", "C5 | 2.31 1.33 -0.48 | -0.01 -0.01 0.00 | 0.01 0.00 | -2.50 -2.52", "Si2 | -1.07 -2.62 0.36 | 0.01 0.02 0.01 | 0.02 0.00 | 2.86 2.85", "Si3 | -2.81 0.38 0.36 | 0.02 0.00 0.01 | 0.02 0.00 | 2.86 2.85", "Si4 | 0.47 -1.58 -2.34 | -0.02 0.03 0.01 | 0.06 0.00 | 2.84 2.83", "Si5 | -1.14 1.20 -2.34 | 0.02 -0.04 0.01 | 0.06 0.00 | 2.84 2.83", "Si6 | -2.59 -1.50 -2.29 | 0.05 0.03 0.03 | 0.07 0.00 | 2.82 2.80", "Si7 | -4.14 -2.39 0.31 | 0.00 0.00 0.01 | 0.02 0.00 | 2.83 2.84"]}, "curves_in_HSE06": {"columns": "x | Q in u½Å | the cell's energy in eV above its own minimum, of Au_i(0) | of Au_i(-1). Brackets mark a point that the curve leaves out, as one charge's electrons are changing their state there or before it, and a dash one that wasn't obtained.", "points": ["-3.13 | -4.76 | 2.583 | (3.867)", "-2.17 | -3.31 | 1.360 | (2.530)", "-1.36 | -2.07 | 0.576 | 1.569", "-0.63 | -0.96 | 0.131 | 0.834", "0.00 | 0.00 | 0.000 | 0.344", "0.25 | 0.38 | 0.022 | 0.201", "0.50 | 0.76 | 0.089 | 0.092", "0.75 | 1.14 | 0.202 | 0.024", "1.00 | 1.52 | 0.365 | 0.000", "1.61 | 2.45 | 0.973 | 0.159", "2.17 | 3.30 | (1.783) | 0.624", "2.71 | 4.13 | (2.619) | 1.423", "3.26 | 4.96 | – | 2.626"]}, "host_crystal": {"primitive_cell_Å": ["3.0779 0.0000 0.0000", "-1.5390 2.6655 0.0000", "0.0000 0.0000 10.0772"], "supercell_matrix": [[0, 4, 0], [2, -1, -1], [-5, -2, 0]], "nearest_image_Å": 12.3, "means_over_directions_in_r²SCAN": {"optical_permittivity": 6.64, "static_permittivity": 10.0, "mean_longitudinal_optical_phonon_meV": 121}, "masses_of_one_band_and_valley_in_HSE06": {"electron": {"density_of_states": 0.35, "harmonic_mean": 0.34}, "hole": {"density_of_states": 1.6, "harmonic_mean": 0.68}}}, "notes_on_the_results": {"notes_with_values_in_HSE06_unless_they_name_another_method": ["This Au_i(0) lies 0.03 eV above the lowest that was found at that charge. The level between the two charges' lowest states is at 2.19 eV from the valence band's edge.", "Au_i(0) is never the lowest charge (a negative U), by at least 0.11 eV: +1 and -1 are equal at 2.30 eV from the valence band's edge.", "In Au_i(-1) the added Au has taken a site of Si, and the atom between the sites is the Si that it ousted.", "When the lowest Au_i(0) was given an electron, it relaxed to a state 0.21 eV above the lowest Au_i(-1)."]}, "run_times": ["HSE06 relaxation and search for lower electronic states in our DFT code, 4 runs (161 atoms): 21 to 25 s each on one H100.", "HSE06 in our DFT code: both charges' relaxations, the points of both curves, and the searches for lower electronic states (161 atoms): 162 s on one H100.", "HSE06 relaxation of the perfect supercell, and band edges in the primitive cell, in our DFT code (160 atoms): 12 s on one H200.", "HSE06 electron–phonon couplings with the band edges in our DFT code (161 atoms): 109 s on one H100.", "DD-r²SCAN in our DFT code: both charges' relaxations, the points of both curves, and the searches for lower electronic states (161 atoms): 226 s on one H100.", "DD-r²SCAN relaxation of the perfect supercell, and band edges in the primitive cell, in our DFT code (160 atoms): 17 s on one H200.", "HISS in our DFT code: both charges' relaxations, the points of both curves, and the searches for lower electronic states (161 atoms): 202 s on one H100.", "HISS relaxation of the perfect supercell, and band edges in the primitive cell, in our DFT code (160 atoms): 33 s on one H200.", "r²SCAN in our DFT code: both charges' relaxations, the points of both curves, and the searches for lower electronic states (161 atoms): 1,242 s on 32 vCPUs (AMD EPYC 9755).", "r²SCAN relaxation of the perfect supercell, and band edges in the primitive cell, in our DFT code (160 atoms): 19 s on 32 vCPUs (AMD EPYC)."]}